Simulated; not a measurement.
{"formula": "Ti2IrZn2", "space_group": "Cmmm", "property": "orbital make-up of the electronic states", "method": {"name": "r²SCAN, with Löwdin's projections of the states", "program": "our DFT code", "known_error": "In our tests on 61 crystals, our DFT code and VASP agreed within 0.05 eV on a centre and 1 point on a share nine times in ten, but another choice of orbitals often changes a share by 10 to 60% of itself, and typically moves a centre by 0.1 eV, or by 0.3 for an early metal's d and 0.7 for a metal's p."}, "notes": ["Our DFT code projects the states on free atoms' orbitals, made orthogonal by Löwdin's method, and our own script averages over energy, so counts and shares are approximate.", "A shell's centre is the mean energy of the middle 80% of its filled states, over all its element's atoms, and its marks are the means around their 10% and 90% points. Its count includes its share of the bonds, so a formally empty shell has one too.", "In our tests against measurement (in arXiv:1505.05245 and arXiv:2007.11150), r²SCAN put the d states of Zn and Cd 1.6 to 3.2 eV too high.", "Energies are from the Fermi level, and states are counted down to −12 eV, or −17 for Ti 3d and Zn 3d. A shell may have gaps between its marks, so its centre is a mean and needn't be a level. Weight in a distant band can pull a mark far out, and the centre too.", "Densities of states are of both spins, and are converged to about 5%, except beside narrow peaks and in dips. Those at the Fermi level are averaged over about 0.1 eV, so beside a steep edge they take in its tail.", "The rest of the states lies in shells that aren't named, such as most elements' outer s, or in no orbital, as between the atoms. Most metals' empty p shells aren't projected on, so their neighbours' counts and shares take in part of that weight.", "These states are calculated without spin–orbit coupling, which would split Ir 5d.", "The remaining notes are on the crystal's structure and ground state.", "r²SCAN can give a metal moments that are too large, or that the real one lacks, and can choose the wrong order."], "structure": {"cell": {"a": 4.026, "b": 12.959, "c": 2.853}, "sites": [["Ti", "4i", 0, 0.1003, 0], ["Ir", "2c", 0.5, 0, 0.5], ["Zn", "4j", 0, 0.3, 0.5]], "relaxed_in": "r²SCAN", "starting_structure": "a calculated one from the Alexandria database"}, "values": {"filled_shells": {"Ti 3d": {"electrons_per_atom": 3.0, "centre_eV": -1.75, "lower_mark_eV": -4.7, "upper_mark_eV": -0.3}, "Ir 5d": {"electrons_per_atom": 8.1, "centre_eV": -3.02, "lower_mark_eV": -4.6, "upper_mark_eV": -1.2}, "Zn 3d": {"electrons_per_atom": 9.9, "centre_eV": -7.44, "lower_mark_eV": -8.0, "upper_mark_eV": -6.9}}, "states_at_the_fermi_level_per_eV_per_atom": 0.56, "mean_states_per_eV_per_atom_in_ranges_from_the_fermi_level": {"−1.5 to 0 eV": 0.8, "−0.3 to 0 eV": 0.63, "0 to 0.3 eV": 0.47, "0 to 1.5 eV": 0.63}, "shares_at_the_fermi_level_percent": {"Ti 3d": 66, "Ir 5d": 12, "Zn 3d": 1, "the rest": 21}, "states_at_the_fermi_level_per_eV_per_atom_of_its_element": {"Ti 3d": 0.91, "Ir 5d": 0.33, "Zn 3d": 0.013}}, "ground_state": {"method": "r²SCAN", "program": "our DFT code", "energy_above_hull_meV_per_atom": 80, "magnetic_order": "antiferromagnetic"}, "notes_on_the_results": {"notes": ["Within 1.5 eV of the Fermi level the density of states, per eV and atom and averaged over about 0.1 eV, is highest (1.06) at the upper end of that range. Within 1.5 eV of the Fermi level it is lowest (0.44) at +0.20 eV."]}, "run_times": {"this_property": ["Our DFT code, r²SCAN single point with density of states (10 atoms, 324 k-points, 1,840-point k-mesh for the density of states, spin-polarised): 71 s on 16 vCPUs (Intel Xeon)."]}}